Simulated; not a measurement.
{"material": "amorphous Al₅₀Si₃₉Mg₁₁ oxide", "family": "amorphous high-κ oxides", "design": {"base": "Al", "second": "Si", "second_percent": 39, "third": "Mg", "third_percent": 11, "fourth": null, "fourth_percent": 0, "nitrogen": 0}, "nominal_atomic_percent": {"Al": 18.94, "Mg": 4.17, "O": 62.12, "Si": 14.77}, "method": "One cell of this glass, which learned potentials quenched from the melt and DFT then relaxed. One cell's values scatter about the glass's. Springs kept the hot anions from pairing. So fast a quench leaves more disorder than a real glass has, and the composition may really crystallise or unmix. VASP then calculated the cells in r²SCAN+rVV10 at one k-point, without spin. A learned potential proposes how the ions follow a strain or a field, and directions in which it slides are pinned. That can leave one cell's modulus a fifth too high. The moduli are Voigt's averages, an upper bound. Neighbours are counted within 1.32 times the cation's usual distance to its three nearest anions, and their means are over the cations. The mean bond length averages each kind of bond's median. The formation energy is from the elements' crystals and molecules, with no correction. The electrons' responses are plain r²SCAN's. The spectrum is of independent electrons on a finer mesh, with the empty bands raised by HSE06's shift. Tauc's line is fitted where α is 30,000 to 200,000 per cm, and no gap is given where it ends well below the cells' lowest transitions. The index is at 633 nm, from ε∞ in a finite field, with that spectrum's dispersion.", "check_against_measurements": {"summary": "Against measurements on dense films and bulk glasses of oxides and oxynitrides, this method's mean error, and its root-mean-square error in a change, were: density 1% low and 5% (45 cases); Young's modulus 18% low and 21% (29 cases); index 1% high and 3% (34 cases); dielectric constant κ 3% low and 37% (76 cases); Tauc gap 13% low and 23% (31 cases, and 1 with no value). Over amorphous materials of all sorts, they were 1% high and 2% for 50 bond lengths, and 1% high and 13% for 53 coordination numbers. No formation energy or thermal conductivity was compared.", "properties": {"density": {"bar": "met", "least_change_taken_as_resolved": "12%"}, "Young's modulus": {"bar": "missed, with an error in a change of 21% (23% among films), against a bar of 11% and 64% for predicting no change", "least_change_taken_as_resolved": "26%"}, "refractive index": {"bar": "missed, with an error in a change of 4.1% among films, against a bar of 3.5% and 19% for predicting no change", "least_change_taken_as_resolved": "7%"}, "dielectric constant κ": {"bar": "missed, with an error in a change of 37% (45% among films), against a bar of 15% and 90% for predicting no change", "least_change_taken_as_resolved": "57%"}, "Tauc gap": {"bar": "missed, with an error in a change of 23%, against a bar of 9% and 39% for predicting no change", "least_change_taken_as_resolved": "26%"}, "mean bond length": {"bar": "missed, with an error in a change of 2.7% among films, against a bar of 2% and 22% for predicting no change", "least_change_taken_as_resolved": "4%"}, "mean coordination number": {"bar": "missed, with an error in a change of 13% (15% among films), against a bar of 10% and 69% for predicting no change", "least_change_taken_as_resolved": "17%"}}}, "atoms_in_the_cell": {"Al": 20, "Mg": 4, "O": 64, "Si": 15}, "density_g_per_cm3": 2.632, "youngs_modulus_gpa": 100.964, "mean_coordination": 4.231, "mean_bond_length_angstrom": 1.762, "formation_energy_ev_per_atom": -3.091, "static_dielectric_constant": 5.793, "refractive_index": 1.564, "tauc_gap_ev": 6.065, "bulk_modulus_gpa": 68.195, "shear_modulus_gpa": 40.281, "electronic_dielectric_constant": 2.415, "hse06_gap_between_levels_at_gamma_ev": 5.195, "failures": [], "structure_from_the_learned_potential": {"cubic_cell_side_angstrom": 10.973, "positions_angstrom": {"Al": [[4.448, 5.095, 9.185], [9.999, 7.542, 8.783], [4.633, 0.039, 4.262], [0.281, 9.605, 10.015], [9.314, 6.834, 0.327], [3.922, 0.355, 1.343], [2.918, 2.714, 1.542], [0.434, 8.285, 6.638], [6.899, 5.595, 2.086], [0.547, 8.812, 3.939], [1.309, 2.724, 5.999], [7.71, 9.811, 4.372], [7.55, 8.582, 1.753], [9.132, 10.747, 0.165], [5.776, 3.638, 6.343], [5.696, 3.229, 0.437], [8.075, 2.182, 9.86], [5.263, 2.29, 8.494], [0.623, 0.419, 2.092], [10.317, 0.343, 5.097]], "Mg": [[9.046, 7.415, 4.486], [8.822, 3.013, 1.431], [7.152, 0.928, 5.923], [3.623, 5.361, 1.38]], "O": [[3.976, 7.617, 6.531], [0.313, 10.67, 3.736], [6.337, 2.408, 9.926], [9.767, 10.577, 9.406], [9.551, 4.377, 7.85], [9.076, 3.511, 3.519], [10.288, 8.102, 10.531], [4.226, 10.425, 2.707], [10.78, 6.653, 7.26], [8.922, 3.634, 10.375], [10.709, 2.055, 2.254], [6.04, 8.587, 2.556], [1.823, 10.8, 9.382], [0.36, 8.745, 8.341], [4.857, 6.722, 8.882], [6.02, 8.79, 7.705], [2.196, 3.964, 0.575], [4.498, 2.031, 0.994], [7.92, 10.488, 7.326], [10.342, 8.826, 5.349], [8.643, 0.328, 4.723], [1.5, 8.986, 2.411], [10.865, 2.182, 4.924], [1.736, 8.309, 5.377], [5.279, 4.05, 8.03], [3.869, 7.758, 3.952], [6.987, 3.918, 1.471], [7.983, 9.554, 0.452], [2.769, 4.661, 9.049], [0.51, 4.453, 3.225], [9.18, 6.122, 9.671], [5.904, 1.945, 6.92], [10.427, 0.234, 6.852], [3.795, 1.52, 8.927], [3.588, 3.829, 2.728], [3.652, 10.069, 5.385], [10.866, 7.097, 3.475], [3.585, 8.998, 8.652], [1.906, 8.755, 10.776], [8.475, 1.361, 0.379], [0.768, 4.31, 6.422], [2.231, 1.092, 1.661], [8.557, 8.085, 8.051], [1.776, 1.604, 7.209], [0.314, 4.724, 9.842], [7.752, 6.888, 1.148], [9.457, 5.393, 5.419], [4.676, 1.791, 4.126], [7.351, 3.769, 5.564], [10.846, 10.591, 0.679], [8.559, 8.863, 3.157], [3.719, 7.743, 1.322], [5.241, 6.122, 2.356], [4.049, 10.379, 10.89], [4.605, 4.184, 5.214], [6.246, 10.633, 4.76], [1.627, 6.461, 1.606], [2.36, 2.793, 4.675], [4.822, 4.649, 10.869], [10.098, 5.65, 1.361], [7.735, 5.746, 3.658], [7.663, 8.468, 5.6], [1.404, 2.376, 9.678], [8.67, 1.672, 8.336]], "Si": [[0.276, 5.899, 2.454], [10.443, 5.141, 6.723], [8.305, 4.55, 4.576], [2.127, 8.036, 1.324], [1.716, 3.942, 9.988], [3.39, 8.509, 5.315], [7.527, 8.874, 7.166], [10.679, 3.049, 3.53], [9.745, 4.621, 9.432], [9.282, 0.231, 7.963], [3.014, 9.74, 9.914], [2.219, 1.359, 8.707], [4.653, 7.984, 7.953], [3.849, 3.163, 4.232], [4.762, 7.68, 2.622]]}}, "structure_relaxed_by_dft": {"cubic_cell_side_angstrom": 10.952, "positions_angstrom": {"Al": [[4.444, 5.085, 9.17], [9.983, 7.531, 8.775], [4.636, 0.031, 4.251], [0.275, 9.592, 10.004], [9.292, 6.81, 0.331], [3.932, 0.344, 1.343], [2.912, 2.7, 1.535], [0.422, 8.284, 6.632], [6.88, 5.589, 2.081], [0.542, 8.798, 3.932], [1.311, 2.714, 5.981], [7.717, 9.794, 4.363], [7.529, 8.572, 1.747], [9.105, 10.731, 0.175], [5.765, 3.623, 6.333], [5.691, 3.218, 0.444], [8.061, 2.182, 9.844], [5.256, 2.278, 8.484], [0.63, 0.407, 2.09], [10.312, 0.348, 5.093]], "Mg": [[9.028, 7.395, 4.476], [8.82, 3.016, 1.425], [7.143, 0.947, 5.885], [3.608, 5.346, 1.382]], "O": [[3.975, 7.591, 6.515], [0.329, 10.656, 3.737], [6.324, 2.401, 9.913], [9.735, 10.558, 9.396], [9.537, 4.365, 7.824], [9.072, 3.511, 3.505], [10.264, 8.086, 10.527], [4.212, 10.38, 2.705], [10.763, 6.646, 7.25], [8.907, 3.633, 10.355], [10.703, 2.043, 2.25], [6.037, 8.551, 2.579], [1.808, 10.787, 9.375], [0.361, 8.738, 8.336], [4.829, 6.723, 8.888], [6.008, 8.776, 7.693], [2.185, 3.954, 0.575], [4.498, 2.02, 1.002], [7.902, 10.473, 7.301], [10.31, 8.812, 5.335], [8.642, 0.335, 4.707], [1.48, 8.969, 2.398], [10.84, 2.183, 4.925], [1.725, 8.309, 5.375], [5.279, 4.041, 8.018], [3.831, 7.732, 3.94], [6.979, 3.912, 1.475], [7.919, 9.571, 0.454], [2.767, 4.649, 9.028], [0.53, 4.445, 3.229], [9.148, 6.114, 9.65], [5.883, 1.929, 6.905], [10.413, 0.229, 6.845], [3.776, 1.53, 8.922], [3.581, 3.819, 2.72], [3.661, 10.048, 5.383], [10.847, 7.082, 3.476], [3.569, 9.004, 8.611], [1.903, 8.737, 10.748], [8.465, 1.37, 0.386], [0.787, 4.307, 6.398], [2.234, 1.074, 1.647], [8.547, 8.071, 8.032], [1.768, 1.588, 7.188], [0.313, 4.745, 9.818], [7.73, 6.878, 1.143], [9.447, 5.384, 5.403], [4.691, 1.784, 4.107], [7.339, 3.746, 5.544], [10.82, 10.566, 0.682], [8.559, 8.848, 3.139], [3.713, 7.726, 1.315], [5.221, 6.099, 2.361], [4.048, 10.352, 10.866], [4.586, 4.173, 5.214], [6.249, 10.612, 4.735], [1.622, 6.443, 1.596], [2.358, 2.753, 4.651], [4.808, 4.63, 10.852], [10.068, 5.626, 1.369], [7.722, 5.742, 3.648], [7.645, 8.444, 5.58], [1.368, 2.378, 9.649], [8.648, 1.681, 8.314]], "Si": [[0.279, 5.883, 2.455], [10.438, 5.135, 6.705], [8.294, 4.541, 4.562], [2.12, 8.02, 1.313], [1.704, 3.942, 9.967], [3.377, 8.489, 5.308], [7.514, 8.858, 7.147], [10.676, 3.041, 3.524], [9.722, 4.619, 9.407], [9.26, 0.237, 7.949], [3.006, 9.727, 9.889], [2.201, 1.358, 8.694], [4.639, 7.974, 7.94], [3.848, 3.15, 4.218], [4.746, 7.659, 2.623]]}}, "run_times": ["melt and quench on the learned potential PET-MAD-S 1.6, 6 runs (97 to 103 atoms): 4,091 to 4,625 s each on 4 vCPUs (AMD EPYC, Intel Xeon).", "r²SCAN+rVV10 relaxation in VASP, 6 runs (97 to 103 atoms): 149 to 355 s each on 16 vCPUs (AMD EPYC, Intel Xeon).", "r²SCAN response to a field in VASP, 4 runs (97 to 103 atoms): 546 to 875 s each on 16 vCPUs (AMD EPYC, Intel Xeon).", "r²SCAN+rVV10 force constants in VASP, 4 runs (97 to 103 atoms): 425 to 705 s each on 16 vCPUs (AMD EPYC).", "r²SCAN+rVV10 elastic constants in VASP, 6 runs (97 to 103 atoms): 556 to 1,052 s each on 16 vCPUs (AMD EPYC, Intel Xeon).", "HSE06 levels in VASP, 4 runs (97 to 103 atoms): 86 to 135 s each on 16 vCPUs (AMD EPYC, Intel Xeon).", "r²SCAN optical spectrum in VASP, 4 runs (97 to 103 atoms): 378 to 632 s each on 16 vCPUs (AMD EPYC, Intel Xeon)."]}